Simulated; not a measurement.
{"title": "Selective deposition: binding and first reactions of Mo(cht)(CO)₃ [tricarbonyl(cycloheptatriene)molybdenum] on TiN(111), with a full layer of O in the places of the next N, and H on one O in three", "notation": "A star marks what is bound to the surface. ·H marks a molecule or ligand that has taken up a hydrogen. cht is cycloheptatriene and CO is carbonyl.", "series": [{"series": "Selective deposition: Mo(cht)(CO)₃ [tricarbonyl(cycloheptatriene)molybdenum] on each surface", "what_changes": "the surface"}, {"series": "Selective deposition: each precursor on TiN(111), with a full layer of O in the places of the next N, and H on one O in three", "what_changes": "the precursor"}], "method": {"slab": "The slab was cut from the bulk crystal, with 7 atomic layers, of which 4 are Ti. The lowest 3 are held at the bulk's places. A held layer of O covers its back. For this record DFT relaxed all but the 48 held atoms of the slab's 112 (Ti₄₈N₃₆H₄O₂₄), in a periodic cell of 10.35 by 10.35 Å at 120° (0.93 nm²) that is 32.5 Å high.", "dft": "Plane-wave PAW DFT, with a cutoff of 540 eV (around which the plane waves fade out), a 3×3 mesh of k-points shifted from Γ by 0.5 and 0.5 of a step, Gaussian smearing of 0.2 eV and a dipole correction. Each gas is one molecule in a box, at the same cutoff. Structures were converged on r²SCAN+rVV10's own forces, to 0.03 eV/Å unless a doubt says otherwise, by our optimiser, in which a learned potential only chooses the next point. Each energy is then a single point with a search for lower electronic states, magnetic ones included. The values in optB88-vdW, rev-vdW-DF2 and RPBE are such single points on r²SCAN+rVV10's structures, and not those methods' own minima or saddles. RPBE has no dispersion term, so can put a state that dispersion binds, as it does a large adsorbed molecule, far too high.", "search_for_poses": "Poses of the whole molecule were proposed by the learned potential PET-MAD-S 1.6.0 and another learned potential, from 240 starts and by brief heating. DFT relaxed 7 of the lowest. The bound state is the lowest that stayed whole, of those and of the reactions' own starts, and a lower one may exist.", "search_for_reactions": "The sorts of reaction were chosen by rule, from the molecule's groups and the face's sites. Each was searched with the potential PET-MAD (PET-MAD-S 1.6, learned from r²SCAN without spin), with D3(BJ) added, from many docked starts at a few sites of each kind and from the lowest poses, by climbing from half-made bonds and by driving them. DFT followed the likeliest paths of the likeliest sorts, going by their tops and by how firmly their products are held. A product is its own path's, and a lower one may lie at another site. A saddle has a negative curvature in DFT, and was followed down on both sides. No barrier was searched for between the gas, the bound state and a path's own start. A lower path, or another reaction altogether, may exist.", "warnings": "The optimiser's points go through the program's interface for dynamics, which can warn of a trajectory's energy whenever the search jumps to an unrelated structure. A real change of electronic state at a given structure shows against its single point, and is then listed as a doubt.", "states": "All of these are r²SCAN+rVV10's, unless a key names another method. An atom's number is its place in the cell, and a bonded neighbour is any atom within about 1.3 times the sum of the covalent radii, which at a saddle can be a mere contact. Energies count from the surface before the step, with any arriving gas far away. An imaginary wavenumber is from DFT's curvature along a direction that the optimiser's model gave, so its size is a lower limit. Atoms' moments are Hirshfeld's. Where a molecule has no bound empty level, its LUMO is a state of its box. The dipole is the whole cell's, and is positive where its positive end is on top. Lists of vibrations hold the other atoms still, and so can give a smaller imaginary one. Positions are those of the molecule and the atoms that hold it, with the vacuum along +z."}, "known_errors": ["This method's transition states missed our check against measurements: r²SCAN+rVV10 put 18 of 19, mostly of small molecules on silicon and metals, lower against the gas than experiments do, and was off by 0.38 eV on average (76% of their mean size, or 3.7 decades in a rate at 250 °C), and rev-vdW-DF2 by 0.30 eV (59%). A second check judged r²SCAN+rVV10's mean errors by pass marks that we fixed beforehand. Its measurements are mostly of small molecules, and its desorptions mostly of weakly bound ones, near 200 K. The 55 free-energy barriers to desorption from metals were 22% off, mostly too high, which passes, but is no better than guessing one value for all (rev-vdW-DF2 was 30% off, mostly too low, and misses). Without Au and Ag r²SCAN+rVV10's error is 32%, which would miss. The 31 on bare oxides and graphite were 18% off, which passes (rev-vdW-DF2 was 29% off, and misses). The 20 prefactors of desorption were 1.5 decades off, mostly too high, which only just passes, but is no better than guessing one value for all. The 16 free-energy barriers to a first reaction on metals were 26% off, mostly too low, which misses (rev-vdW-DF2 was 26% off, mostly too low, and misses). The 14 free-energy barriers to a layer's decomposition on metals were 51% off, mostly too high, which misses, and is no better than guessing one value for all (rev-vdW-DF2 was 50% off, and misses). The worst was four times too high, in a perfect layer that left its fragments no free site, and 3 more layers gave no value. The 10 chances that a precursor reacts at a collision were 4.2 decades off, too high in 8, which misses, and is no better than guessing one value for all (rev-vdW-DF2 was 4.0 decades off, too high in 8, and misses). About half of those references are our estimates from the dose that saturates a face, whereas the calculation is for its best site. The 12 chances that H₂ or CH₄ reacts at a collision with a metal were 1.6 decades off, too high in 12, which passes (rev-vdW-DF2 was 1.0 decades off, too high in 10, and passes). The 43 full layers' densities were 27% off, which misses. On metals the outcome was right for 42 of 43 molecules that react on heating, and 18 of 27 that leave whole, which misses. Another 5 of its slowest cases hadn't ended. No rate was checked for a precursor of Mo, Ru or Hf, on a native oxide, or for any precursor on a layer.", "In r²SCAN+rVV10, 39 bound states moved by 0.02 eV on average (1% of the binding), and by 0.2 eV at most. The tops of 34 fastest reactions moved by 0.11 eV (11% of the barrier): four were lower by 0.1 to 0.5 eV, and three were higher, the worst by 0.8 and 1.2 eV. Once a slower reaction's top fell by 0.5 eV, which made it the fastest. Both searches share their potentials and their rules for sites, so they can miss the same path.", "Outside the rates, energies are electronic ones, extrapolated to no smearing, with no zero-point, thermal or entropy terms and no spin–orbit coupling. They hold for this slab and coverage, and the slab's size wasn't varied for this case.", "The face is one ideal slab, without steps, defects or impurities other than any that its description names, and it carries one such molecule in each cell.", "These are calculated steps on ideal slabs, and no forecast of whether or where a film grows, even where the methods agree. A rule that we built on such steps called 22 of 50 published cases of selective deposition rightly (44%), where always saying “no selectivity” gets 25.", "Our oxidised TiN ends in a closed, ordered layer, in which each O is bonded to three Ti, with no terminal OH or open Ti. In r²SCAN+rVV10 at 250 °C, eight inhibitors reacted 3 to 26 decades more slowly on it than on our amorphous TiO₂, so a real, disordered oxide on TiN may be far more reactive."], "doubts": ["The full, ordered layer is an idealised ending.", "The loss of its triene wasn't among the sorts that were searched, and might be faster than any that is given."], "binding": {"value": {"quantity": "adsorption energy, which is negative where it binds. With its sign turned it's the barrier to desorption, if none lies in the way of adsorption", "eV": {"r²SCAN+rVV10": -0.99, "optB88-vdW": -1.06, "rev-vdW-DF2": -0.83, "RPBE": 0.22}, "agreement": "The slab's 3 methods with dispersion agree on the sign, and span 0.23 eV, or 23% of r²SCAN+rVV10's value. RPBE, without dispersion, has the opposite sign to r²SCAN+rVV10."}, "relaxed_poses_above_the_lowest_in_r²SCAN+rVV10_eV": "0.00, 0.00, 0.02, 0.02, 0.02, 0.03, 0.35. These are the relaxations' own energies, before any search for a lower magnetic state.", "held_by": "2 hydrogen bonds between its O and the face's H", "shortest_distances_Å": {"its O to the face's H": 2.11}, "states": {"the surface alone": {"bonded_neighbours_Å": {"H89": "O88 0.96", "H94": "O93 0.96"}, "bader_charges_e": {"H89": 0.61, "H94": 0.61}, "work_function_eV": 3.53, "dipole_e_Å": 1.23}, "the free molecule": {"bonded_neighbours_Å": {"Mo113": "9 C at 1.97 to 2.45", "O132": "C131 1.15"}, "bader_charges_e": {"Mo113": 1.34, "O132": -1.2}, "homo_lumo_gap_eV": {"r²SCAN+rVV10": 2.43}}, "the bound molecule": {"bonded_neighbours_Å": {"H89": "O88 0.97", "H94": "O93 0.97", "Mo113": "9 C at 1.97 to 2.44", "O132": "C131 1.16"}, "bader_charges_e": {"H89": 0.63, "H94": 0.59, "Mo113": 1.32, "O132": -1.22, "sum over the atoms from the gas": 0.03}, "work_function_eV": 3.15, "dipole_e_Å": 1.42}}, "vibrations": {"method": "r²SCAN+rVV10, harmonic, with imaginary wavenumbers written as negative", "moving_atoms": "C10H10MoO3", "zero_point_energy_less_the_reactants_eV": 0.03, "wavenumbers_per_cm": [3633, 3628, 3166, 3164, 3149, 3146, 3140, 3135, 3092, 2985, 2022, 1976, 1933, 1562, 1542, 1493, 1469, 1468, 1425, 1380, 1330, 1261, 1249, 1226, 1199, 1100, 1024, 1016, 978, 978, 946, 931, 920, 885, 862, 807, 794, 715, 678, 661, 638, 627, 623, 609, 595, 564, 510, 508, 506, 472, 462, 460, 447, 429, 426, 375, 273, 256, 250, 181, 125, 120, 101, 95, 84, 69, 59, 47, 46, 29, 21, 17]}, "positions_Å": "O88 5.17 11.93 15.38; H89 5.12 11.80 16.34; O93 2.58 7.50 15.36; H94 2.58 7.65 16.32; Mo113 2.61 8.36 19.08; C114 2.61 6.34 21.24; C115 1.37 6.87 20.56; C116 1.04 6.61 19.25; C117 1.94 6.24 18.19; C118 3.34 6.25 18.20; C119 4.21 6.65 19.27; C120 3.85 6.90 20.58; H121 2.60 6.64 22.29; H122 2.63 5.24 21.23; H123 0.59 7.27 21.19; H124 0.02 6.80 18.93; H125 1.47 5.99 17.24; H126 3.83 6.03 17.26; H127 5.23 6.87 18.98; H128 4.61 7.32 21.23; C129 1.30 9.58 18.24; O130 0.59 10.40 17.84; C131 3.91 9.61 18.27; O132 4.61 10.43 17.86; C133 2.58 9.59 20.62; O134 2.56 10.27 21.56"}, "reactions": [{"sort": "loss of its CO to the gas", "equation": "Mo(cht)(CO)₃ → Mo(cht)(CO)₂* + CO", "reacting_bonds": {"where_the_path's_search_began": "at an O atom bonded to three Ti", "bonds_to_form": ["Mo113–O87"], "bonds_to_break": ["Mo113–C129"]}, "outcome": "One saddle was found on the path.", "values": [{"quantity": "barrier, from the bound molecule to the highest saddle", "eV": {"r²SCAN+rVV10": 1.63, "optB88-vdW": 1.59, "rev-vdW-DF2": 1.69, "RPBE": 2.33}, "agreement": "The slab's 3 methods with dispersion span 0.10 eV, or 6% of r²SCAN+rVV10's value."}, {"quantity": "energy of the highest saddle, from the reactants apart", "eV": {"r²SCAN+rVV10": 0.64, "optB88-vdW": 0.53, "rev-vdW-DF2": 0.86, "RPBE": 2.55}, "agreement": "The slab's 3 methods with dispersion agree on the sign, and span 0.33 eV, or 52% of r²SCAN+rVV10's value. RPBE, without dispersion, has the same sign as r²SCAN+rVV10."}, {"quantity": "reaction energy with all the products on the surface, from the reactants apart", "eV": {"r²SCAN+rVV10": 0.3, "optB88-vdW": 0.18, "rev-vdW-DF2": 0.52, "RPBE": 2.13}, "agreement": "The slab's 3 methods with dispersion agree on the sign, and span 0.34 eV, or 113% of r²SCAN+rVV10's value. RPBE, without dispersion, has the same sign as r²SCAN+rVV10."}, {"quantity": "reaction energy with the by-product in the gas, from the reactants apart", "eV": {"r²SCAN+rVV10": 0.62, "optB88-vdW": 0.55, "rev-vdW-DF2": 0.81, "RPBE": 2.03}, "agreement": "The slab's 3 methods with dispersion agree on the sign, and span 0.26 eV, or 42% of r²SCAN+rVV10's value. RPBE, without dispersion, has the same sign as r²SCAN+rVV10."}, {"quantity": "desorption energy of the by-product, which includes the surface's relaxation afterwards, with no barrier searched for", "eV": {"r²SCAN+rVV10": 0.32, "optB88-vdW": 0.37, "rev-vdW-DF2": 0.29, "RPBE": -0.1}, "agreement": "The slab's 3 methods with dispersion agree on the sign, and span 0.08 eV, or 25% of r²SCAN+rVV10's value. RPBE, without dispersion, has the opposite sign to r²SCAN+rVV10."}], "states": [{"state": "the path's start", "is": "a minimum", "energy_eV": -0.06, "lengths_Å": {"Mo113–O87": 2.3, "Mo113–C129": 2.05}, "bonded_neighbours_Å": {"O87": "Ti77 2.03, Ti74 2.03, Ti81 2.05, Mo113 2.30", "Mo113": "C131 1.88, C133 2.03, C129 2.05, C119 2.24, C120 2.33, C118 2.49, O87 2.30", "C129": "O130 1.15, Mo113 2.05"}, "bader_charges_e": {"O87": -1.3, "Mo113": 1.43, "C129": 0.87, "sum over the atoms from the gas": 0.02}, "work_function_eV": 4.0, "dipole_e_Å": 0.99, "other_bonds_since_the_reactants": "Mo113–C115, Mo113–C116 and Mo113–C117 parted"}, {"state": "the saddle", "is": "a saddle", "energy_eV": 0.64, "lengths_Å": {"Mo113–O87": 2.31, "Mo113–C129": 2.74}, "angles_deg": {"C129–Mo113–O87": 86}, "imaginary_wavenumber_per_cm": 131, "bonded_neighbours_Å": {"O87": "Ti74 2.03, Ti81 2.06, Ti77 2.06, Mo113 2.31", "Mo113": "C131 1.86, C133 1.94, C120 2.26, C119 2.26, C118 2.41, C117 2.55, O87 2.31", "C129": "O130 1.14"}, "bader_charges_e": {"O87": -1.31, "Mo113": 1.41, "C129": 1.05}, "work_function_eV": 3.95, "dipole_e_Å": 1.01, "other_bonds_since_the_reactants": "Mo113–C115 and Mo113–C116 parted"}, {"state": "the path's end", "is": "a minimum", "energy_eV": 0.3, "lengths_Å": {"Mo113–O87": 2.34, "Mo113–C129": 4.26}, "bonded_neighbours_Å": {"O87": "Ti74 2.03, Ti81 2.04, Ti77 2.05, Mo113 2.34", "Mo113": "C131 1.91, C133 1.96, C120 2.26, C119 2.27, C118 2.32, C117 2.39, C116 2.58, O87 2.34", "C129": "O130 1.13"}, "bader_charges_e": {"O87": -1.3, "Mo113": 1.36, "C129": 1.2}, "work_function_eV": 3.88, "dipole_e_Å": 1.05}, {"state": "the surface after the step", "is": "a minimum", "lengths_Å": {"Mo113–O87": 2.33}, "bonded_neighbours_Å": {"O87": "Ti74 2.03, Ti81 2.05, Ti77 2.05, Mo113 2.33", "Mo113": "C131 1.92, C133 1.96, C120 2.26, C119 2.27, C118 2.33, C117 2.40, C116 2.56, O87 2.33"}, "bader_charges_e": {"O87": -1.3, "Mo113": 1.36}, "work_function_eV": 3.87, "dipole_e_Å": 1.06}, {"state": "the leaving gas", "is": "a molecule of CO", "bonded_neighbours_Å": {"C129": "O130 1.13"}, "bader_charges_e": {"C129": 1.21}, "homo_lumo_gap_eV": {"r²SCAN+rVV10": 7.82}}], "vibrations_at_its_top": {"method": "r²SCAN+rVV10, harmonic, with imaginary wavenumbers written as negative", "moving_atoms": "C10H9MoO4", "zero_point_energy_less_the_reactants_eV": -0.03, "wavenumbers_per_cm": [3489, 3168, 3158, 3152, 3137, 3116, 3110, 3033, 2964, 2065, 1939, 1824, 1629, 1530, 1501, 1460, 1446, 1444, 1383, 1359, 1269, 1247, 1215, 1196, 1100, 1034, 1021, 993, 972, 957, 913, 892, 878, 839, 815, 797, 746, 733, 682, 631, 600, 593, 562, 513, 506, 490, 479, 472, 449, 431, 379, 372, 369, 361, 308, 279, 199, 188, 169, 150, 136, 127, 115, 100, 92, 89, 75, 68, 44, 34, 17, -145]}, "positions_Å": {"the saddle": "Ti74 0.90 1.44 14.24; Ti77 3.47 0.06 14.24; Ti81 3.38 2.98 14.26; O87 2.56 1.49 15.41; Mo113 2.58 1.68 17.72; C114 0.41 3.05 19.54; C115 -0.42 2.45 18.46; C116 -0.30 1.22 17.92; C117 0.62 0.14 18.22; C118 1.59 0.08 19.22; C119 2.20 1.17 19.88; C120 1.83 2.52 19.67; H121 0.47 4.13 19.37; H122 -0.10 2.93 20.51; H123 -1.26 3.06 18.11; H124 -1.02 0.97 17.15; H125 0.41 -0.78 17.69; H126 2.03 -0.90 19.40; H127 3.04 0.94 20.53; H128 2.47 3.22 20.20; C129 3.95 -0.70 17.69; O130 4.86 -1.01 18.30; C131 4.42 1.87 17.96; O132 5.59 2.05 18.07; C133 2.88 3.60 17.78; O134 3.10 4.72 17.98", "the surface after the step": "Ti74 0.90 1.44 14.23; Ti77 3.48 0.07 14.25; Ti81 3.38 2.99 14.24; O87 2.57 1.50 15.39; Mo113 2.77 1.65 17.71; C114 0.92 2.81 19.75; C115 0.23 2.36 18.50; C116 0.28 1.10 17.95; C117 1.13 -0.02 18.23; C118 2.19 -0.08 19.14; C119 2.77 0.99 19.88; C120 2.35 2.33 19.82; H121 0.92 3.90 19.77; H122 0.35 2.49 20.63; H123 -0.53 3.03 18.10; H124 -0.40 0.92 17.12; H125 0.88 -0.93 17.69; H126 2.71 -1.04 19.21; H127 3.70 0.76 20.38; H128 3.02 3.02 20.33; C131 4.60 1.10 17.80; O132 5.70 0.77 17.99; C133 3.47 3.48 17.82; O134 3.86 4.55 18.07"}}, {"sort": "addition of the face's O–H to its cht ligand and its Mo", "equation": "O–H* + Mo(cht)(CO)₃ → O–Mo(CO)₃(cht·H)*", "reacting_bonds": {"where_the_path's_search_began": "at an O atom bonded to three Ti, with the proton of a neighbour, an OH bonded to three Ti", "bonds_to_form": ["H94–C120", "Mo113–O98"], "bonds_to_break": ["O93–H94"], "bonds_free_to_break_or_stay": ["Mo113–C120"]}, "outcome": "One saddle was found on the path. The product has a lower form, which a learned potential found and DFT relaxed, and the way to it wasn't calculated. The reaction energy is that form's.", "doubts": ["Some of these results are doubtful; see the notes after them."], "values": [{"quantity": "barrier, from the bound molecule to the highest saddle", "eV": {"r²SCAN+rVV10": 1.47, "optB88-vdW": 1.36, "rev-vdW-DF2": 1.45, "RPBE": 1.84}, "agreement": "The slab's 3 methods with dispersion span 0.11 eV, or 7% of r²SCAN+rVV10's value."}, {"quantity": "energy of the highest saddle, from the reactants apart", "eV": {"r²SCAN+rVV10": 0.47, "optB88-vdW": 0.3, "rev-vdW-DF2": 0.62, "RPBE": 2.06}, "agreement": "The slab's 3 methods with dispersion agree on the sign, and span 0.32 eV, or 68% of r²SCAN+rVV10's value. RPBE, without dispersion, has the same sign as r²SCAN+rVV10."}, {"quantity": "reaction energy with all the products on the surface, from the reactants apart", "eV": {"r²SCAN+rVV10": -0.56, "optB88-vdW": -0.74, "rev-vdW-DF2": -0.36, "RPBE": 1.13}, "agreement": "The slab's 3 methods with dispersion agree on the sign, and span 0.38 eV, or 68% of r²SCAN+rVV10's value. RPBE, without dispersion, has the opposite sign to r²SCAN+rVV10."}], "states": [{"state": "the saddle", "is": "a saddle", "energy_eV": 0.47, "lengths_Å": {"H94–C120": 1.37, "Mo113–O98": 2.31, "O93–H94": 1.21, "Mo113–C120": 2.54}, "angles_deg": {"O93–H94–C120": 161, "Mo113–C120–H94": 114, "C120–Mo113–O98": 83}, "imaginary_wavenumber_per_cm": 1275, "bonded_neighbours_Å": {"O93": "H94 1.21, Ti79 2.01, Ti83 2.04, Ti82 2.07", "H94": "O93 1.21, C120 1.37", "O98": "Ti73 2.04, Ti84 2.04, Ti82 2.07, Mo113 2.31", "Mo113": "C133 1.90, C129 1.94, C131 1.95, C119 2.30, C120 2.54, O98 2.31", "C120": "H128 1.11, H94 1.37, C119 1.42, C114 1.51, Mo113 2.54"}, "bader_charges_e": {"O93": -1.27, "H94": 0.46, "O98": -1.32, "Mo113": 1.38, "C120": -0.22, "sum over the atoms from the gas": 0.15}, "work_function_eV": 4.5, "dipole_e_Å": 0.73, "other_bonds_since_the_reactants": "Mo113–C115, Mo113–C116, Mo113–C117 and Mo113–C118 parted"}, {"state": "the settled product", "bonded_neighbours_Å": {"O93": "Ti83 2.04, Ti82 2.04, Ti79 2.05, Mo113 2.33", "H94": "C120 1.10", "O98": "Ti84 2.02, Ti82 2.03, Ti73 2.03, Mo113 2.27", "Mo113": "C133 1.92, C131 1.95, C129 1.97, C119 2.68, O98 2.27, O92 2.30, O93 2.33", "C120": "H128 1.09, H94 1.10, C119 1.50, C114 1.52"}, "bader_charges_e": {"O93": -1.3, "H94": 0.01, "O98": -1.29, "Mo113": 1.6, "C120": 0.06}, "work_function_eV": 4.41, "dipole_e_Å": 0.78}], "notes_on_the_results": {"doubts": ["Another proposed path, which might be lower, came to nothing in DFT. The path has a hump, at which no saddle was found.", "In the saddle the molecule comes within 2.6 Å of its periodic image, so the values are those of a crowded layer.", "The single point of the path's end has a force of 0.15 eV/Å, where the run that made its structure had 0.02. That run had no spin, and the single point has moments."]}}], "other_sorts_that_were_searched": [{"sort": "scission of one of its C–H bonds", "equation": "Mo(cht)(CO)₃ → C₁₀H₇MoO₃* + H*, by C–H scission", "outcome": "The potential ranked it behind those above, so DFT didn't follow it."}], "rates": {"about": "Rates are by transition-state theory, from each named method's energies on r²SCAN+rVV10's structures, with a value for each temperature. The spread is the range of the methods' logarithms. rev-vdW-DF2 and optB88-vdW are close kin, so their agreement shows little. Gases are ideal, with their translation, rigid rotation, symmetry number and spin. Calculated vibrations are r²SCAN+rVV10's harmonic ones, of the whole molecule and of the surface's light atoms that it engages. A small imaginary one counts as real, and any under 50 cm⁻¹ is raised to that. Every site is taken to cover 0.2 nm², to match the calculated one, to ignore its neighbours and to trap each molecule that strikes it while it's empty. Desorption follows from that by detailed balance. “At once” marks a constant over kT/h, about 10¹³ s⁻¹, where this theory fails and no spread is given. A reaction's rate is how fast an unreacted site is converted for good, if that were its only reaction. A product can fall back until its by-product leaves, or until a further step uses it up, which is assumed to take a second. Only the time that a site spends unreacted is counted, so a rate can exceed that step's. The rate includes the wait for a molecule, so it can't exceed the collisions, and methods that all reach that limit may still differ on the barrier. Tunnelling, other conformers and a weakly bound molecule's free gliding are left out, so the spread isn't the whole error. These are single steps on an ideal face, and not rates of growth.", "celsius": [150, 250, 350, 450], "gas_pressure_Pa": 10, "log10_collisions_with_a_site_per_second": [4.2, 4.1, 4.1, 4.1], "the_whole_molecule": {"vibrations": "calculated", "entropy_of_adsorption_J_per_mol_K_at_250_C_and_1_bar": -198, "desorption": {"log10_prefactor_per_second_at_250_C": 18.3, "arrhenius_activation_energy_eV_at_250_C": {"r²SCAN+rVV10": 0.88, "rev-vdW-DF2": 0.72, "optB88-vdW": 0.95}, "log10_rate_constant_per_second": {"r²SCAN+rVV10": [7.8, 9.8, 11.1, 12.1], "rev-vdW-DF2": [9.7, 11.4, 12.5, "at once"], "optB88-vdW": [7.0, 9.1, 10.6, 11.6], "spread": [2.7, 2.3, 1.9, null]}}, "log10_share_of_sites_taken_if_it_did_not_react": {"r²SCAN+rVV10": [-3.6, -5.7, -7.0, -8.0], "rev-vdW-DF2": [-5.5, -7.2, -8.4, -9.2], "optB88-vdW": [-2.8, -5.0, -6.5, -7.6], "spread": [2.7, 2.2, 1.9, 1.6]}}, "reactions": [{"equation": "Mo(cht)(CO)₃ → Mo(cht)(CO)₂* + CO", "vibrations": "calculated", "over_its_transition_state_from_the_bound_molecule": {"log10_prefactor_per_second_at_250_C": 12.7, "arrhenius_activation_energy_eV_at_250_C": {"r²SCAN+rVV10": 1.6, "rev-vdW-DF2": 1.67, "optB88-vdW": 1.56}, "log10_rate_constant_per_second": {"r²SCAN+rVV10": [-6.4, -2.7, -0.3, 1.5], "rev-vdW-DF2": [-7.1, -3.3, -0.8, 1.1], "optB88-vdW": [-5.9, -2.4, 0.1, 1.8], "spread": [1.2, 0.9, 0.9, 0.7]}}, "log10_reverse_rate_constant_per_second": {"r²SCAN+rVV10": [7.5, 8.2, 8.7, 9.1], "rev-vdW-DF2": [7.4, 8.2, 8.7, 9.0], "optB88-vdW": [7.3, 8.1, 8.6, 9.0], "spread": [0.2, 0.1, 0.1, 0.1]}, "desorption_of_its_by_product": {"log10_prefactor_per_second_at_250_C": 14.5, "arrhenius_activation_energy_eV_at_250_C": {"r²SCAN+rVV10": 0.23, "rev-vdW-DF2": 0.19, "optB88-vdW": 0.27}, "log10_rate_constant_per_second": {"r²SCAN+rVV10": [11.8, 12.4, 12.7, 12.9], "rev-vdW-DF2": [12.2, 12.7, 13.0, 13.2], "optB88-vdW": [11.2, 11.9, 12.3, 12.6], "spread": [1.0, 0.8, 0.7, 0.6]}}, "log10_chance_that_a_colliding_molecule_reacts_before_it_leaves": {"r²SCAN+rVV10": [-14.2, -12.5, -11.4, -10.6], "rev-vdW-DF2": [-16.8, -14.7, -13.2, -12.1], "optB88-vdW": [-12.9, -11.5, -10.5, -9.8], "spread": [3.9, 3.2, 2.7, 2.3]}, "log10_rate_per_site_per_second_if_it_were_the_only_reaction": {"r²SCAN+rVV10": [-10.0, -8.4, -7.3, -6.5], "rev-vdW-DF2": [-12.6, -10.6, -9.1, -8.1], "optB88-vdW": [-8.7, -7.4, -6.4, -5.7], "spread": [3.9, 3.2, 2.7, 2.4]}}, {"equation": "O–H* + Mo(cht)(CO)₃ → O–Mo(CO)₃(cht·H)*", "note": "By r²SCAN+rVV10 at 150 °C its product mostly falls back, so its rate rests on the assumed further step, and would be higher if that is quicker.", "vibrations": "calculated", "over_its_transition_state_from_the_bound_molecule": {"log10_prefactor_per_second_at_250_C": 13.3, "arrhenius_activation_energy_eV_at_250_C": {"r²SCAN+rVV10": 1.3, "rev-vdW-DF2": 1.28, "optB88-vdW": 1.19}, "log10_rate_constant_per_second": {"r²SCAN+rVV10": [-2.1, 0.8, 2.8, 4.3], "rev-vdW-DF2": [-1.9, 1.0, 3.0, 4.4], "optB88-vdW": [-0.9, 1.8, 3.7, 5.0], "spread": [1.2, 1.0, 0.9, 0.7]}}, "log10_reverse_rate_constant_per_second": {"r²SCAN+rVV10": [2.9, 4.9, 6.2, 7.2], "rev-vdW-DF2": [3.5, 5.4, 6.6, 7.6], "optB88-vdW": [2.8, 4.8, 6.2, 7.2], "spread": [0.7, 0.6, 0.4, 0.4]}, "log10_rate_of_first_reaching_its_product_per_site_per_second": {"r²SCAN+rVV10": [-5.7, -4.8, -4.2, -3.8], "rev-vdW-DF2": [-7.4, -6.2, -5.4, -4.7], "optB88-vdW": [-3.7, -3.2, -2.8, -2.6], "spread": [3.7, 3.0, 2.6, 2.1]}, "log10_rate_per_site_per_second_if_it_were_the_only_reaction": {"r²SCAN+rVV10": [-8.6, -9.7, -10.5, -11.0], "rev-vdW-DF2": [-10.9, -11.6, -12.0, -12.3], "optB88-vdW": [-6.5, -8.0, -9.0, -9.7], "spread": [4.4, 3.6, 3.0, 2.6]}}]}, "run_times": ["placing of the adsorbate's starts, by geometry alone: 5 s on 4 vCPUs (Intel Xeon).", "relaxations with a learned potential, and not DFT, 2 runs (134 atoms): 2 to 56 s each on one shared H100.", "anneals by molecular dynamics, and relaxations with a learned potential, and not DFT, 3 runs (132 to 134 atoms): 49 to 64 s each on one shared H100.", "search for poses with the learned potential PET-MAD-S 1.6.0 and D3 (134 atoms): 1,390 s on 16 vCPUs (AMD EPYC).", "r²SCAN+rVV10 relaxation, with the learned potential PET-MAD choosing the steps, 13 runs (112 to 134 atoms): 139 to 1,073 s each on 16 vCPUs (AMD EPYC, Intel Xeon).", "r²SCAN+rVV10 single point, with a search for lower electronic states, 13 runs (112 to 134 atoms): 655 to 2,721 s each on 16 vCPUs (AMD EPYC, Intel Xeon).", "r²SCAN+rVV10 relaxation of a molecule in the DFT code, with the learned potential PET-MAD choosing the steps (22 atoms): 38 s on 16 vCPUs (AMD EPYC).", "r²SCAN+rVV10 single point of a molecule in the DFT code, with a search for lower electronic states (22 atoms): 77 s on 16 vCPUs (AMD EPYC).", "search for the step's paths with the learned potential PET-MAD and D3(BJ), 3 runs (134 atoms): 2,876 to 3,257 s each on 32 vCPUs (AMD EPYC, Intel Xeon).", "r²SCAN+rVV10 search for saddles and their ends in the DFT code, with the learned potential PET-MAD choosing the steps, 2 runs (134 atoms): 4,894 to 30,824 s each on 32 vCPUs (AMD EPYC, Intel Xeon).", "r²SCAN+rVV10 search for saddles and their ends in the DFT code, with the learned potential PET-MAD choosing the steps, 4 runs (134 atoms): 5,963 to 12,508 s each on 16 vCPUs (AMD EPYC, Intel Xeon).", "r²SCAN+rVV10 relaxation, with the learned potential PET-MAD choosing the steps (134 atoms): 509 s on 32 vCPUs (AMD EPYC).", "r²SCAN+rVV10 single point, with a search for lower electronic states (134 atoms): 446 s on 32 vCPUs (AMD EPYC).", "rev-vdW-DF2 single point, with a search for lower electronic states, 3 runs (112 to 134 atoms): 385 to 957 s each on 16 vCPUs (AMD EPYC, Intel Xeon).", "optB88-vdW single point, with a search for lower electronic states, 3 runs (112 to 134 atoms): 299 to 923 s each on 16 vCPUs (AMD EPYC, Intel Xeon).", "RPBE single point, with a search for lower electronic states, 3 runs (112 to 134 atoms): 316 to 1,355 s each on 16 vCPUs (AMD EPYC, Intel Xeon).", "rev-vdW-DF2 single point of a molecule in the DFT code, with a search for lower electronic states (22 atoms): 23 s on 16 vCPUs (AMD EPYC).", "optB88-vdW single point of a molecule in the DFT code, with a search for lower electronic states (22 atoms): 21 s on 16 vCPUs (AMD EPYC).", "RPBE single point of a molecule in the DFT code, with a search for lower electronic states (22 atoms): 19 s on 16 vCPUs (AMD EPYC).", "rev-vdW-DF2 single points on 3 structures in the DFT code, with a search for lower electronic states (134 atoms): 1,092 s on 32 vCPUs (Intel Xeon).", "optB88-vdW single points on 3 structures in the DFT code, with a search for lower electronic states (134 atoms): 888 s on 32 vCPUs (Intel Xeon).", "RPBE single points on 3 structures in the DFT code, with a search for lower electronic states (134 atoms): 1,018 s on 32 vCPUs (Intel Xeon).", "r²SCAN+rVV10 relaxation of a molecule in the DFT code, with the learned potential PET-MAD choosing the steps (2 atoms): 29 s on 8 vCPUs (Intel Xeon).", "r²SCAN+rVV10 single point of a molecule in the DFT code, with a search for lower electronic states (2 atoms): 34 s on 8 vCPUs (Intel Xeon).", "rev-vdW-DF2 single point of a molecule in the DFT code, with a search for lower electronic states (2 atoms): 24 s on 8 vCPUs (Intel Xeon).", "optB88-vdW single point of a molecule in the DFT code, with a search for lower electronic states (2 atoms): 24 s on 8 vCPUs (Intel Xeon).", "RPBE single point of a molecule in the DFT code, with a search for lower electronic states (2 atoms): 13 s on 8 vCPUs (Intel Xeon).", "rev-vdW-DF2 single points on 4 structures in the DFT code, with a search for lower electronic states (134 atoms): 1,909 s on 16 vCPUs (AMD EPYC).", "optB88-vdW single points on 4 structures in the DFT code, with a search for lower electronic states (134 atoms): 1,860 s on 16 vCPUs (AMD EPYC).", "RPBE single points on 4 structures in the DFT code, with a search for lower electronic states (134 atoms): 3,264 s on 16 vCPUs (Intel Xeon).", "r²SCAN+rVV10 force constants by finite differences in the DFT code, 38 runs (22 to 134 atoms): 798 to 6,669 s each on 16 vCPUs (AMD EPYC, Intel Xeon).", "r²SCAN+rVV10 force constants by finite differences in the DFT code (2 atoms): 99 s on 8 vCPUs (Intel Xeon)."]}